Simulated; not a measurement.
{"film": "amorphous InGaZnO₄ (cooled at 270 K/ps)", "defect": "an oxygen vacancy", "series": "Oxygen vacancies in amorphous InGaZnO₄ (cooled at 270 K/ps), from site to site", "method": "Plane-wave PAW DFT in our DFT code, at the one k-point (¼, ¼, ¼) and at the film's own fixed lattice. r²SCAN found the structures, with the middle of a smooth cutoff at 330 eV in the searches and then at 540 eV. HSE06, DD-PBE0 and HISS are single points at those structures, at 510 eV. DD-PBE0 has 1/ε∞ = 0.279 of exact exchange, by the film's calculated ε∞, and HISS is a double range-separated hybrid. An even number of electrons was relaxed without spin, and then tested for a lower magnetic state in r²SCAN, but in the hybrids only at saddles with a narrow gap. \"HSE06, relaxed\" is no single point, but has each structure converged again in HSE06. At each charge DFT relaxed starting structures about the site, and for a full shell that stayed there a learned potential proposed more. The lowest form at the site was taken, which needn't be the lowest in the cell. Where hops were searched, it then settled, step by step, into any lower minimum that it reaches with its electrons kept, either over less than 0.2 eV or, if that minimum is no hop away, by a way no higher than its lowest hop. Values are for the settled form unless they say otherwise. A vacancy lies at that O site of the perfect film which is left over when all O are matched to those by the least movement, so it can move while trapped electrons stay on some of the same metals. An ionised one often settles at another site, and its main level then includes that move. Annealing, which wasn't done, would let an ionised one find lower sites and the glass close up further about it, and so raise its levels. A formation energy has the Fermi level at the conduction edge, counts O from ½O₂ and H from ½H₂ at rest, and has Kumagai and Oba's correction for a charge's images. A level (q/q′) is the Fermi level at which those charges tie. Levels are counted from the same method's conduction edge in the perfect cell, with its atoms at rest, so a negative one is in the gap and a positive one in the band. That edge is at Γ, from a 2×2×2 mesh. Electrons that spread over more than a quarter of the atoms are the band's, and give no value. Atoms' shares and charges, lengths and harmonic wavenumbers are r²SCAN's. A free energy adds the ideal gas and three modes for each atom that comes or goes, and no other change in the film's vibrations or edges. To see whether the glass itself had relaxed, each full shell's form was undone, with any missing O put back in the best of up to 25 holes. A form one hop away wasn't, and may include such a gain. It's the end of one of the lowest few hops, and others may end lower. In, Ga and Zn count as bonded to O within 2.65, 2.35 and 2.5 Å, and to H within 2.45, 2.2 and 2.25. A bond to O is broken or made if it passes that by 0.15 Å on both sides. Coordinates are in Å from the O, the vacant site, the H or the middle of two H.", "film's_making": "The film is modelled by 8 cubic, periodic and stoichiometric cells of 168 atoms, with no surface and no hydrogen of their own. A learned potential cooled each from a melt, at 270 K/ps from 1,900 to 700 K, at no pressure. r²SCAN relaxed the cells to zero pressure, though a cube keeps a shear stress of about 1 GPa, and aged them: it put a vacancy (neutral, and +2) or a proton at each O, or a hydride beside each metal atom, relaxed, undid that and relaxed again, and kept any form that was over 0.04 eV lower with no O–O or metal–metal bond. A wider search can still find lower ones. A sputtered or ALD film isn't made so, and its structure may differ.", "known_errors": "At 34 sites r²SCAN's search was repeated with twice the effort and another seed. Of their 60 forms, 49 kept their energy within 0.05 eV. Seven came out lower, by up to 0.4 eV (about 30% of r²SCAN's gap), and four higher, by up to 0.75. Forms in five compositions were relaxed again in cells eight times as large, in r²SCAN at the lower cutoff and with no new search. Some bare vacancies then gave their electrons to the band, and fell by 0.4 to 1.5 eV (30% of r²SCAN's gap or more), so the small cell can hold forms that a film wouldn't. They were all three neutral ones whose filled level lay within 0.3 eV of the conduction edge, three of 13 from there to 0.7, and seven of nine at +1 within 0.6, but none of 13 deeper forms. With electrons kept at the defect, 39 levels moved by 0.05 eV (root mean square; 4% of that gap), and 81 formation energies by 0.06, but 20 others, in which more than five atoms move over 0.5 Å, by 0.18 (15%). At the same structures, 16 r²SCAN levels differed in VASP by 0.04 eV, and 40 formation energies by 0.07 (root mean squares; 3 and 5% of the gap). From each method's conduction edge, 29 levels lay on average 0.57 eV higher in r²SCAN than in the RPA with G₀W₀'s edge, and 0.40 higher in HSE06 (19 and 14% of G₀W₀'s gap). DD-PBE0's and HISS's differed from the RPA's by 2 and 5% of it (root mean squares), though their gaps are 17% wider. Where the ionised vacancy barely stays at its site, how far it settles depends on the search. ", "lab_check": "We found no measured thermodynamic level or formation energy of this defect in an amorphous film, so those and their trends with composition are unchecked. In crystalline ZnO, each method makes the vacancy deep, with no stable +1 charge, as is observed. Its filled level's depth there was 32% (1.0 eV) less than its absorption peak's energy in HSE06, which misses our bar of 0.8 eV, and 9 to 11% less in DD-PBE0 and HISS. With no bar set, 53 neutral vacancies' filled levels in amorphous InGaZnO₄ were compared with the mean optical depths of states in two sorts of transistor, which were put down to vacancies only by comparison with DFT. On average HSE06's were 17 and 31% too shallow, DD-PBE0's 36 and 13% too deep, and HISS's within 15%. HSE06's gap of amorphous InGaZnO₄ is 21% under measured ones, and DD-PBE0's and HISS's are 8 to 9% over.", "cell": {"atoms": "In24 Ga24 Zn24 O96", "side_Å": 12.91, "film's_density_g/cm³": 5.75}, "site": "cell 5, site 114 (GaZn2), an O that was chosen at random, apart from its cell's others, but its defect then led to a lower form of the cell, in which it needn't be a typical one", "that_O_in_the_perfect_film": {"its_metals_(and_how_many_O_each_has)": "Ga at 1.82 Å (4 O), Zn at 1.97 Å (4 O), Zn at 1.98 Å (4 O)", "Bader_charge_e": -1.32, "electron's_potential_energy_over_the_mean_at_O_eV": 0.37, "atoms_within_3.5_Å_xyz": "O 0.00 0.00 0.00; Ga -0.71 -0.30 -1.65; Zn 1.93 -0.05 0.37; Zn -0.51 1.91 0.10; Ga -1.95 -0.16 1.73; Ga 0.05 -2.46 0.97; O -1.38 1.47 -1.82; O -0.33 -0.47 2.71; O -1.54 1.66 1.69; O 1.84 -2.00 0.91; O -1.73 -2.00 1.20; O 0.66 -0.70 -2.76; O -1.93 -1.68 -1.64; O 2.13 0.85 2.06; O 2.99 0.70 -1.09; O -3.25 -0.15 0.28; Ga 0.73 1.00 3.21"}, "cell's_gap_eV": {"r²SCAN": 1.17, "HSE06": 2.29, "DD-PBE0": 3.27, "HISS": 3.2, "HSE06, relaxed": 2.39}, "calculated_static_permittivity_in_the_correction": 12.3, "charges": [{"charge": "+2", "starting_structures": "29, of which 9 went to another place or bonding", "film's_change": {"furthest_move": "O by 1.42 Å", "move_over_0.5_Å": "3 O, 1 Ga and 1 Zn", "bonds_broken": "3 In–O, 2 Ga–O and 2 Zn–O", "bonds_made": "1 In–O, 1 Ga–O and 1 Zn–O"}, "atoms_within_3.5_Å_xyz": "Zn 2.16 0.00 0.50; Zn -0.74 2.25 0.21; O -1.32 1.52 -1.42; O 1.68 -1.82 0.47; Ga -0.85 0.02 -2.37; Ga 0.06 -2.55 0.79; Ga -1.99 -0.22 1.79; O -1.63 -1.91 1.01; O -0.33 -0.55 2.70; O -1.33 1.60 1.86; O 0.88 -0.60 -2.59; O -1.81 -1.46 -1.77; O 1.95 1.03 2.04; O -3.23 -0.11 0.35; Ga 0.44 1.14 3.09; O 3.13 0.72 -0.95", "of_which_the_images'_correction_in_r²SCAN_eV": 0.43, "a_lower_form_one_hop_away": {"hop": "the vacancy moves", "barrier_in_r²SCAN_eV": 0.64}}, {"charge": "+1", "starting_structures": "4, of which 2 gave electrons to the conduction band", "trapped_electrons": {"of_the_highest_filled_level": "Ga with 3 O has 31% (and gains 0.52 e), Zn with 3 O has 8% (and gains 0.12 e)", "closest_of_those_metals": "Ga–Zn at 3.21 Å, against 3.33 in the perfect film"}, "film's_change": {"furthest_move": "O by 0.70 Å", "move_over_0.5_Å": "1 O", "bonds_broken": "1 In–O and 1 Ga–O", "bonds_made": "2 Ga–O"}, "trapped_electrons'_Kohn–Sham_level_eV": {"r²SCAN": -0.61, "HSE06": -1.17, "DD-PBE0": -2.05, "HISS": -1.74, "HSE06, relaxed": -1.13}, "of_which_the_images'_correction_in_r²SCAN_eV": 0.12}, {"charge": "0", "starting_structures": "38, of which 2 gave electrons to the conduction band", "trapped_electrons": {"of_the_highest_filled_level": "Ga with 3 O has 18% (and gains 0.72 e), Zn with 3 O has 11% (and gains 0.27 e), Zn with 3 O has 10% (and gains 0.25 e)", "closest_of_those_metals": "Ga–Zn at 2.52 Å, against 2.82 in the perfect film"}, "film's_change": {"furthest_move": "O by 0.69 Å", "move_over_0.5_Å": "1 O", "bonds_broken": "1 Ga–O", "bonds_made": "2 Ga–O"}, "atoms_within_3.5_Å_xyz": "Ga -0.52 -0.27 -1.34; Zn 1.65 0.03 0.26; Zn -0.41 1.82 0.07; O -0.28 -0.72 2.53; O -1.34 1.48 -1.75; Ga 0.00 -2.42 1.17; Ga -2.00 -0.26 1.83; O 1.77 -1.91 0.86; O -1.26 1.59 1.85; O 0.69 -0.62 -2.69; O 1.93 0.95 1.93; O -1.86 -1.57 -1.57; O -1.84 -2.08 1.19; O 2.97 0.72 -1.06; O -3.21 -0.10 0.35; Ga 0.43 1.27 2.96", "trapped_electrons'_Kohn–Sham_level_eV": {"HSE06": -1.46, "DD-PBE0": -2.34, "HISS": -2.0, "HSE06, relaxed": -1.46}}], "notes": ["Adding this defect and undoing it lowered the cell by 0.83 eV in r²SCAN, so the search began again from the lower cell, in which the chosen O may have moved, and all values are counted from that.", "In DD-PBE0 and HISS, the other charge is the stable one after that hop."], "note_on_the_runs": "A run of rough relaxations has up to four, with the time of all and the steps of the longest.", "run_times": ["rough r²SCAN relaxations of a search, in our DFT code, 115 runs (167 to 168 atoms): 52 to 809 s each on 8 vCPUs (AMD EPYC, Intel Xeon).", "relaxations with a learned potential, and not DFT, 8 runs (167 atoms): 3 to 7 s each on one shared H100.", "r²SCAN relaxation and single point, in our DFT code, 9 runs (167 to 168 atoms): 184 to 436 s each on 8 vCPUs (AMD EPYC).", "single points in HSE06, DD-PBE0, HISS, with the search for lower states, in our DFT code, 4 runs (167 to 168 atoms): 38 to 89 s each on one H200.", "HSE06 relaxation and single point, in our DFT code, 4 runs (167 to 168 atoms): 25 to 48 s each on one H200.", "rough r²SCAN relaxations of a search, in our DFT code (167 atoms): 267 s on 4 vCPUs (Intel Xeon).", "the molecule O₂ in each method, in our DFT code (2 atoms): 69 s on one H200.", "r²SCAN force constants by finite differences, in our DFT code (168 atoms): 236 s on 8 vCPUs (AMD EPYC).", "single points in r²SCAN, HSE06, DD-PBE0, HISS, with the search for lower states, in our DFT code (168 atoms): 115 s on one H200.", "single points in HSE06, with the search for lower states, in our DFT code (168 atoms): 43 s on one H200."]}